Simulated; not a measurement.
{"formula": "Fe2PaHfO8", "space_group": "I-4m2", "property": "relaxed structure and formation energy", "method": {"name": "r²SCAN+U (U = 2.5 eV on Fe)", "program": "dft", "known_error": "On oxides and halides with a U in our tests, it missed measured formation enthalpies by 0.03 eV per atom and volumes by 1% on average."}, "notes": ["A learned potential took the relaxation's first steps, and DFT finished it. No distortion of lower symmetry was looked for, except any that an order of spins or orbitals brings, so the crystal may be unstable against one.", "The values with spin–orbit coupling rest on a further run, with no atom moved and the spins started along c. All the others leave it out. With Pa to Cm we haven't tested the coupling's effect on the formation energy against measurement, and it can differ much between functionals and between programs.", "The hull is built from a list of measured and predicted phases of these elements, in the same method. Most of those were relaxed by a learned potential and then loosely by DFT, which in a few left the potential's cell as it was.", "The energies of the metals with a U, and of O₂, F₂ and Cl₂, each have a shift that is fitted to measured formation enthalpies.", "The states at the Fermi level are averaged over about 0.1 eV.", "A label such as Fe1 counts that element's sites, in the structure's order.", "Our list of phases has no other structure of this formula, so none was compared.", "Few compounds of Pa have been made, so a missing competing phase is likelier than usual.", "Protactinium has no stable isotope, so this crystal is radioactive.", "r²SCAN+U can choose the wrong magnetic order, or give one to a crystal that really has none."], "caution": "Some of these results are doubtful; see the notes after them.", "structure": {"cell": {"a": 6.805, "c": 6.569}, "sites": [["Fe", "2a", 0, 0, 0], ["Fe", "2c", 0, 0.5, 0.25], ["Pa", "2b", 0, 0, 0.5], ["Hf", "2d", 0, 0.5, 0.75], ["O", "8i", 0.1935, 0, 0.1925], ["O", "8i", 0.3168, 0, 0.5447]], "relaxed_in": "r²SCAN+U (U = 2.5 eV on Fe)", "before_relaxation": {"source": "a calculated one from the Alexandria database", "space_group": "I-4m2", "cell": {"a": 6.866, "c": 6.613}, "sites": [["Fe", "2a", 0, 0, 0], ["Fe", "2c", 0, 0.5, 0.25], ["Pa", "2b", 0, 0, 0.5], ["Hf", "2d", 0, 0.5, 0.75], ["O", "8i", 0.195, 0, 0.1944], ["O", "8i", 0.3163, 0, 0.5437]]}}, "values": {"formation_energy_eV_per_atom": -2.679, "energy_above_hull_meV_per_atom": 159, "band_gap_eV": 0.0, "states_at_fermi_level_per_eV_per_atom": 0.28, "unenhanced_sommerfeld_coefficient_mJ_per_K2_per_mol_of_atoms": 0.67, "density_g_per_cm3": 7.09, "volume_Å3_per_atom": 12.67, "magnetic_order": "ferromagnetic", "kind_of_order_is_decided_in_this_method": true, "net_moment_μB_per_formula_unit": 9.0, "formation_energy_with_spin_orbit_eV_per_atom": -2.688, "band_gap_with_spin_orbit_eV": 0.0, "states_at_fermi_level_with_spin_orbit_per_eV_per_atom": 0.3, "dimensions_of_bonding": 3, "is_polar": false, "nearest_neighbours_Å": {"Fe–O": 1.83, "Hf–O": 2.12, "Pa–O": 2.18}, "neighbours": {"Fe1": "4 O at 1.83 Å [FeO₄ tetrahedron, angles 92 to 119°]", "Fe2": "4 O at 1.84 Å [FeO₄, with angles of 86 and 123°]", "Pa": "8 O (4 at 2.18 and 4 at 2.41 Å)", "Hf": "8 O (4 at 2.12 and 4 at 2.30 Å)", "O1": "1 Fe at 1.83 Å, 1 Hf at 2.12 Å (Fe–O–Hf 146°) and 1 Pa at 2.41 Å", "O2": "1 Fe at 1.84 Å, 1 Pa at 2.18 Å and 1 Hf at 2.30 Å"}, "shortest_distances_of_other_pairs_Å": {"Fe–Pa": 3.28, "Fe–Hf": 3.28, "Fe–Fe": 3.78, "Pa–Hf": 3.78}, "lowest_mixture_of_other_formulas": [{"formula": "Fe2O3", "space_group": "R-3c", "share_of_atoms": 0.417, "formation_energy_eV_per_atom": -1.703, "structure_is_from": "the Materials Project"}, {"formula": "Pa2O5", "space_group": "R-3m", "share_of_atoms": 0.292, "formation_energy_eV_per_atom": -3.954, "structure_is_from": "our own calculations"}, {"formula": "HfO2", "space_group": "P2_1/c", "share_of_atoms": 0.25, "formation_energy_eV_per_atom": -3.9, "structure_is_from": "the Materials Project"}, {"formula": "O2", "share_of_atoms": 0.042}], "energy_above_that_mixture_meV_per_atom": 159}, "notes_on_the_results": {"notes": ["Through its 4 O, Fe1 shares edges with 2 Pa, and corners with 4 Hf. Through its 4 O, Fe2 shares edges with 2 Hf, and corners with 4 Pa. Through its 8 O, Pa shares edges with 2 Fe and 4 Hf, and corners with 4 Fe. Through its 8 O, Hf shares edges with 2 Fe and 4 Pa, and corners with 4 Fe.", "The formation energy is relative to Fe's fitted energy, tetragonal Pa, hcp Hf and O₂'s fitted energy.", "The Fe ions lie on a symmetry axis and, by a rough count from the net moment, may have their d level partly filled, and no run started from a Jahn–Teller distortion that alternates from ion to ion. So r²SCAN+U could have missed a gap that needs such a distortion, or an order of the orbitals or charges.", "Occupations of the d shells' natural orbitals, out of 1 for each spin, with U = 2.5 eV on Fe: Fe1, majority 0.99 × 3, 0.94 × 2 and minority 0.26 × 2, 0.21, 0.14 × 2; Fe2, majority 0.99 × 3, 0.95 × 2 and minority 0.26 × 2, 0.15, 0.14, 0.12.", "The electrons with a U may settle in several states, and this is the lowest that a search found in this cell.", "Its Fermi level lies about 0.3 eV below a gap of about 2.0 eV, with 1 hole between them for every 12 atoms.", "The crystal comes out as a metal with its U, which suits insulators: a U favours moments, and an order of charges or orbitals that would open a gap can be missed."]}, "run_times": {"relaxation_and_ground_state": ["The learned potential PET-OMat, first guess at the structure, which DFT may not use (12 atoms): 11 s on 4 vCPUs (AMD EPYC).", "r²SCAN+U single point, 9 runs (12 atoms): from 17 s (32 k-points, spin-polarised, light settings) to 73 s (192 k-points, spin-polarised, light settings) on 4 vCPUs (Intel Xeon), summing to 6.7 min.", "r²SCAN+U single point, 11 runs (spin-polarised): from 14 s (24 atoms, 108 k-points, light settings) to 11 min (48 atoms, 144 k-points) on 16 vCPUs, summing to 21 min.", "r²SCAN+U search for the lowest filling of the orbitals, 2 runs (12 atoms, 3×3×3 k-mesh, spin-polarised, light settings): 16 to 90 s each on 4 vCPUs (Intel Xeon).", "r²SCAN+U relaxation, 5 runs (spin-polarised): from 44 s (12 atoms, 256 k-points, 6 steps) to 13 min (48 atoms, 64 k-points, 8 steps) on 16 vCPUs, summing to 29 min.", "r²SCAN+U single point with band energies, 2 runs (12 atoms, 576 k-points, spin-polarised): 50 s (bands at 146 k-points) and 66 s (bands at 22 k-points) on 16 vCPUs (Intel Xeon).", "r²SCAN+U single point with density of states (12 atoms, 5×5×5 k-mesh, 10×10×10 k-mesh for the density of states, spin-polarised): 23 s on 16 vCPUs (Intel Xeon).", "r²SCAN+U+SOC single point with density of states (12 atoms, 5×5×5 k-mesh, 10×10×10 k-mesh for the density of states): 2.6 min on 16 vCPUs (Intel Xeon).", "Together these used 15 vCPU-hours."]}}